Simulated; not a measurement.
{"formula": "VOCl3", "space_group": "Pnma", "property": "band gap under pressure", "method": {"name": "r²SCAN+rVV10, from cells of slightly less and more volume with the shape and atoms relaxed, at 0 K", "program": "dft", "known_error": "In our tests of r²SCAN on nine mostly stiff crystals without moments, the gap's dE/d ln V was on average 1.0 eV from the measured one and its dE/dP 7 meV per GPa, though a soft crystal's error per GPa can be many times that."}, "notes": ["Its molecules, chains or layers are only weakly bound to one another, so the modulus, and any slope per GPa, is rough.", "The remaining notes are on the crystal's structure and ground state.", "In a crystal of molecules, the gap in r²SCAN+rVV10 was typically 35 to 45% narrower than by G₀W₀ in our tests."], "values": {"gap_slope_with_pressure_meV_per_GPa": -160, "gap_slope_with_log_volume_eV": 1.48, "least_direct_gap_slope_with_log_volume_eV": 1.48, "hydrostatic_bulk_modulus_GPa": 9.2}, "structure": {"cell": {"a": 4.828, "b": 9.109, "c": 11.241}, "sites": [["V", "4c", 0.1331, 0.25, 0.0448], ["O", "4c", 0.3094, 0.25, 0.4513], ["Cl", "4c", 0.2557, 0.25, 0.8623], ["Cl", "8d", 0.2294, 0.5555, 0.6327]], "relaxed_in": "r²SCAN+rVV10", "starting_structure": "a calculated one from the Materials Project"}, "ground_state": {"method": "r²SCAN+rVV10", "program": "dft", "energy_above_hull_meV_per_atom": 7, "band_gap_eV": 2.84, "magnetic_order": "none"}, "notes_on_the_results": {"notes": ["With 2% less and more volume (steps of 0.02 in ln V), and the shape and atoms relaxed, the pressure changes by +0.20 and −0.17 GPa, which is a bulk modulus of 9.2 GPa. Each 1% of volume changes a by 0.29%, b by 0.36% and c by 0.34%.", "The r²SCAN+rVV10 gap changes by −30 meV when squeezed and by +29 meV when stretched, so dE/d ln V is 1.48 eV and dE/dP is −160.4 meV per GPa.", "The gap stays direct, so the least direct gap has nearly the same slope.", "The remaining notes are on the crystal's structure and ground state.", "The crystal lies 7 meV per atom above another structure of this formula, one built by analogy with a form of NbOCl₃, in space group P-42_1m."]}, "run_times": {"this_property": ["r²SCAN+rVV10 relaxation in a fixed cell, 6 runs (20 atoms, 84 k-points): from 11 s (1 step) to 38 s (5 steps) on 16 vCPUs (Intel Xeon), summing to 2.5 min.", "r²SCAN+rVV10 single point with band energies, 3 runs (20 atoms, 24 k-points, bands at 27 k-points): 8 to 14 s each on 16 vCPUs (Intel Xeon), summing to 36 s.", "Together these used 50 vCPU-minutes."]}}